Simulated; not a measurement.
{"step": "Al(C2H5)3* → Al(C2H5)2* + C2H5*", "covered_by": "N(CH3)2*, 4 in the cell, or 2.9 a nm²", "face": "Al₃Ta(110)", "about": "Part of a network of reactions for the thermal atomic layer deposition of Al3Ta on itself. The slab was cut from the crystal at rev-vdW-DF2's lattice (a = 3.846, c = 8.550 Å), and is 8.1 Å thick, with its lowest 57% of atoms held and Al outermost. In rev-vdW-DF2 it had the lowest surface energy of 23 endings of 9 low-index faces that aren't polar, each in its smallest cell, at chemical potentials midway between those of the film's equilibria with its two neighbouring solids. In rev-vdW-DF2's tests of this slab with Cl, CO and an adatom, a finer k-mesh than the energies' moved an energy of adsorption by up to 0.01 eV (0.7%), a wider cell (where the site was the same) by 0.01 eV (0.6%), and more held layers by 0.04 eV (2.3%), where the percentages are of those energies' mean size.", "method": "Plane-wave PAW DFT in our DFT code. rev-vdW-DF2 made the structures and vibrations, from starts that learned potentials proposed, and r²SCAN+rVV10, optB88-vdW and RPBE are single points on those structures. optB88-vdW is close kin to rev-vdW-DF2, so their agreement shows little. RPBE has no dispersion, so it binds large fragments too weakly, to the slab and to each other. A star marks what is adsorbed. Energies are electronic, with no zero-point energy unless they say so. PET-MAD ran with D3 dispersion. The slab is Al66Ta18, with its lowest 48 atoms held, in a cell of 1.40 nm² by 25 Å, with a dipole correction. Its k-mesh is 2×2 shifted for structures and 3×3 for energies, which are extrapolated from a Gaussian smearing of 0.2 eV. Each energy had a search for lower electronic states. rev-vdW-DF2's also tested for a magnet, and the other methods have spin only where it found one. In a bond or a structure the slab's atoms are marked (s) and the layer's (l), and z is from the slab's highest atom under the layer alone. Atoms count as bonded within 1.22 times the sum of their covalent radii plus 0.1 Å, and hollows of different stacking aren't told apart. Wavenumbers are with the slab held still, so by the reduced mass the stretch of a bond to one of its atoms is too low, by up to about half where that atom is much the lighter. The layer is held still too, so the stretch of a heavy atom's bond to one of its light atoms can be several times too low. The layer's copies are spectators, and whatever the equation names is added to them. Every structure has that same count, which stay whole on the slab but are arranged anew, and its energy is taken against the layer alone, as its own search arranged it, which needn't be the lowest way. What is added can squeeze the spectators into the rest of a small cell, which can cost more than on a wide face at this coverage. Only a metal atom that is added, bare or in a complex, may bond to spectators, and not if one of its ligands is their like. Any other bond to one counts as another species, and so as another step. Whether such a layer would form, or last at a process's temperature, isn't tested here. Each reactant and product is at its lowest found, in a cell of its own with the whole layer. But Al(C2H5)3* was sought by landing the free molecule, so a lower form may lie behind a barrier. A path may pass through such a form, and the values still count from the given one.", "the_layer_alone_in_rev-vdW-DF2": {"copies_by_their_bonds": {"N to 2 Al": 4}}, "search": "The learned potential PET-MAD began 18 scans and 40 guesses with the bonds half made, tried tops in 64 further arrangements of the spectators, and refined the lowest. DFT tried 2 of its lowest paths, and a lower one may exist. Moves between sites, of the spectators too, are taken to be faster than the step.", "known_errors": ["Against 15 barriers of small molecules on Ru, Rh, Ir and NiAl, derived from measurements (three are those of functionals that match molecular beams, one of them RPBE), the mean absolute error was 0.41 eV (46% of the mean size) in rev-vdW-DF2, 0.50 (55%) in r²SCAN+rVV10, 0.35 (39%) in optB88-vdW and 0.16 (18%) in RPBE. On average rev-vdW-DF2 put the 7 from the gas 0.56 eV (77%) too low, the 5 splittings on the surface 0.29 eV (31%) too low and the 3 recombinations 0.28 eV (22%) too high. In rev-vdW-DF2, 29 differences between them of over 0.2 eV (0.87 on average) were 58% off, and 86% had the right sign. So rev-vdW-DF2 missed our pass mark (0.2 eV and 25%, with differences under 50% off and 85% right in sign). RPBE met it. Trends between faces are barely tested. No measured case had a halogen, a precursor or a large ligand, or was on Mo or a silicide.", "In all 26 whole reactions that were checked against tabulated enthalpies (of metal halides, carbonyls and RuO₄), all four methods put the way from the gaseous precursor to the film too far uphill, by a mean 1.6 to 1.9 eV a molecule (47% to 57% of the mean size). Their spread doesn't show this error, and how it's shared among the steps is unknown.", "That check is of clean faces. Among spectators only two values were checked, water's binding among O on Ru and CO's barrier to burning among O on Rh (with 0.44 of a layer, against the measured 0.5), and the mean absolute error was 0.18 eV (20% of the mean size) in rev-vdW-DF2, 0.33 (37%) in r²SCAN+rVV10, 0.18 (21%) in optB88-vdW and 0.27 (30%) in RPBE. These are too few for a pass.", "A lower arrangement may exist. A fragment that is no step's reactant has seldom had such a start.", "Of 161 random states and tops on covered faces, a search twice as long from another seed found one lower by over 0.1 eV for 29 (18%), by 1.12 eV at most, and only a higher one for 25. It found one for 1 of the 2 that had none.", "In 14 random cases with no spin in the narrower cells, VASP's r²SCAN+rVV10 gave the saddles' heights over their two ends within 0.008 eV of this program's on average (1.0% of their mean size), and 0.04 eV at worst."], "outcome": "The top is a saddle that was converged on DFT's forces, with a negative curvature along its mode. DFT relaxations from its two sides gave the structures before and after it. Those could stop at 0.05 eV/Å, so either may be a shelf and no true minimum.", "top_above_the_reactants_eV": {"covered": {"rev-vdW-DF2": 0.17, "r²SCAN+rVV10": 0.04, "optB88-vdW": 0.25, "RPBE": 1.33, "range": "1.29 eV, 288% of their mean size (0.21 eV without RPBE)"}, "clean": {"rev-vdW-DF2": 0.07, "r²SCAN+rVV10": 0.13, "optB88-vdW": 0.05, "RPBE": -0.05}}, "top_above_the_free_molecule_eV": {"covered": {"rev-vdW-DF2": -0.47, "r²SCAN+rVV10": -0.62, "optB88-vdW": -0.59, "RPBE": 1.63, "range": "2.25 eV, 272% of their mean size (0.15 eV without RPBE)", "signs": "differ, but only by RPBE's"}, "clean": {"rev-vdW-DF2": -1.34, "r²SCAN+rVV10": -1.48, "optB88-vdW": -1.34, "RPBE": -0.1}}, "rise_of_the_top_from_the_clean_face_eV": {"rev-vdW-DF2": 0.87, "r²SCAN+rVV10": 0.86, "optB88-vdW": 0.74, "RPBE": 1.73, "range": "0.99 eV, 94% of their mean size (0.13 eV without RPBE)", "signs": "agree"}, "rates": {"about": "By transition-state theory, at kT/h over the highest in free energy of the top and the two sides, with no tunnelling, diffusion or count of equivalent paths. Where two fragments meet, a constant is per site, and is to be multiplied by both coverages. The adsorbate's atoms vibrate harmonically on a rigid slab, with imaginary modes and those under 50 cm⁻¹ raised to that, which understates the entropy of what is loosely bound. They leave out the layer's own vibrations and the entropy of its arrangements. The products apart have no energy here, so no rise to them is counted.", "°C": [200, 300, 400], "forward": {"rev-vdW-DF2_zero_point_change_to_the_top_eV": 0.01, "rev-vdW-DF2_prefactor_over_the_top_at_300_°C_per_s": "2.2e+10", "log10_rate_constant_per_s": {"rev-vdW-DF2": [8.5, 8.8, 9.0], "r²SCAN+rVV10": [9.9, 9.9, 10.0], "optB88-vdW": [7.6, 8.0, 8.4], "RPBE": [-3.9, -1.5, 0.3], "range": [13.8, 11.4, 9.7], "range_without_RPBE": [2.3, 1.9, 1.6]}}, "from_the_gas": {"about": "Of an ideal gas that is trapped at every collision, and then either leaves or takes this step, on 15 sites a nm². It assumes a free way to where the path begins, which may be a ready hole in the layer, so the real chance may be orders of magnitude lower.", "collisions_per_site_and_s_at_10_Pa": [7600.0, 6900.0, 6300.0], "log10_chance_per_collision_if_the_way_in_is_free": {"rev-vdW-DF2": [-2.5, -3.2, -3.7], "r²SCAN+rVV10": [-1.0, -2.0, -2.6], "optB88-vdW": [-1.3, -2.2, -2.8], "RPBE": [-24.9, -21.7, -19.5], "range": [23.9, 19.7, 16.9], "range_without_RPBE": [1.5, 1.2, 1.1]}}}, "in_rev-vdW-DF2": {"apart": {"Al(C2H5)3*": "it lies clear of the slab"}, "along_the_path": {"before": {"eV_against_the_top_on_the_structures_mesh": -0.09, "parting_Al1–C2_Å": 2.09, "bonded": "Al to 1 Al and 1 Ta"}, "top": {"eV_against_the_top_on_the_structures_mesh": 0.0, "parting_Al1–C2_Å": 2.64, "bonded": "Al to 3 Al and 1 Ta; C to 1 Al"}, "after": {"eV_against_the_top_on_the_structures_mesh": -0.09, "parting_Al1–C2_Å": 3.37, "bonded": "Al to 3 Al and 1 Ta; C to 1 Al"}}, "at_the_top": {"bonds_to_the_slab_Å": {"Al1–Al(s)": [2.81, 3.12, 3.13], "Al1–Ta(s)": [2.92], "C2–Al(s)": [2.14]}, "own_bonds_Å": {"C2–C5": 1.54, "Al1–C9": 2.04, "C9–C12": 1.53, "Al1–C16": 2.05, "C16–C19": 1.54}, "bader_charge_e": -0.68, "bader_charges_e": {"Al1": 1.63, "C2": -0.71, "C5": 0.03, "C9": -0.64, "C12": 0.03, "C16": -0.61, "C19": 0.03}, "work_function_eV": {"the_layer_alone": 3.22, "with_it": 3.41}, "wavenumbers_cm-1": "91i 53 56 67 88 115 121 148 170 175 193 203 228 233 253 273 289 311 315 469 513 536 576 606 884 900 906 926 935 940 974 980 992 1145 1165 1168 1210 1218 1224 1353 1356 1359 1369 1378 1381 1430 1440 1444 1448 1454 1458 2790 2862 2886 2895 2899 2905 2912 2929 2933 2943 2962 2982 2992 3003 3050", "to_the_nearest_spectators_Å": ["H4–H(l) 1.90", "H8–H(l) 2.19", "H17–H(l) 2.34"], "structure_Å": "Al1 0.00 0.00 1.57; C2 1.61 -1.98 2.24; H3 2.55 -1.39 2.28; H4 1.97 -3.02 2.07; C5 0.95 -1.99 3.62; H6 1.63 -2.42 4.38; H7 0.68 -0.99 3.98; H8 0.03 -2.59 3.63; C9 -1.81 -0.18 2.50; H10 -1.87 0.76 3.10; H11 -2.53 -0.02 1.68; C12 -2.31 -1.34 3.37; H13 -3.38 -1.22 3.62; H14 -2.23 -2.31 2.85; H15 -1.76 -1.43 4.31; C16 1.21 1.20 2.71; H17 2.11 0.62 2.99; H18 1.63 2.06 2.13; C19 0.55 1.78 3.96; H20 -0.34 2.38 3.71; H21 1.23 2.43 4.54; H22 0.20 0.98 4.65; Ta(s) -0.11 0.08 -1.34; Al(s) 1.27 -2.04 0.12; Al(s) -1.51 -2.06 -0.22; Al(s) 1.30 2.24 -0.18; H(l) 2.83 -4.70 2.18; H(l) 0.01 -4.73 3.18; H(l) 4.44 0.86 2.95"}}, "notes": ["Al(C2H5)3* is bound differently on the clean face (Al to 2 Al and 1 Ta; C to 1 Al (×2)), so the two faces' values are of unlike states.", "On the clean face, the Al–C distance is already 2.75 Å in the minimum before the saddle, which is past what counts as a bond. ", "Where a top lies below the reactants or the products, the barrier is only the rise to the higher of those.", "In RPBE the reactant lies above the free molecule at this structure, so barriers and rates from that state mean little there."], "doubts": ["The barrier to getting through the layer from the gas has no estimate here, and may be what limits this step.", "Some of these results are doubtful; see the notes after them."], "notes_on_the_results": {"doubts": ["On PET-MAD 11 of 56 starts of Al(C2H5)3* broke up, so it may split where it reaches the slab, as most of those starts put it in a ready hole in the layer. Its state is only the lowest that stayed whole.", "In rev-vdW-DF2 1 of 5 starts of Al(C2H5)3* on the clean face didn't stay as they were. The lowest of those became Al(C2H5)2* + C2H5*, 0.01 eV above the given state, which may be short-lived.", "On PET-MAD 37 of 112 starts of Al(C2H5)3* on the clean face broke up, so it may split as it lands. Its state is only the lowest that stayed whole."]}, "run_times": ["a search for a fragment's layers with the learned potential PET-MAD (174 atoms): 5,022 s on 16 vCPUs (AMD EPYC).", "anneals by molecular dynamics, and relaxations with a learned potential, and not DFT (120 atoms): 86 s on one shared H100.", "relaxations with a learned potential, and not DFT (120 atoms): 1 s on one shared H100.", "rev-vdW-DF2 relaxation of a slab in our DFT code, 5 runs (120 atoms): 70 to 241 s each on 16 vCPUs (AMD EPYC).", "rev-vdW-DF2 single point on a slab in our DFT code, with a search for lower electronic states, 3 runs (120 to 142 atoms): 44 to 375 s each on 16 vCPUs (AMD EPYC, Intel Xeon).", "a search for a fragment's poses with the learned potential PET-MAD (106 atoms): 1,658 s on 16 vCPUs (AMD EPYC).", "a search for a step's saddles with the learned potential PET-MAD, 2 runs (106 to 142 atoms): 912 to 2,034 s each on 16 vCPUs (AMD EPYC).", "a search for a fragment's poses among spectators with the learned potential PET-MAD (142 atoms): 1,833 s on 16 vCPUs (Intel Xeon).", "rev-vdW-DF2 search for a saddle and its ends in our DFT code, with the learned potential PET-MAD choosing the steps (142 atoms): 862 s on 16 vCPUs (Intel Xeon).", "r²SCAN+rVV10 single point on a slab in our DFT code, with a search for lower electronic states, 2 runs (120 to 142 atoms): 194 to 270 s each on 16 vCPUs (AMD EPYC, Intel Xeon).", "optB88-vdW single point on a slab in our DFT code, with a search for lower electronic states, 2 runs (120 to 142 atoms): 55 to 75 s each on 16 vCPUs (AMD EPYC, Intel Xeon).", "RPBE single point on a slab in our DFT code, with a search for lower electronic states, 2 runs (120 to 142 atoms): 49 to 95 s each on 16 vCPUs (AMD EPYC).", "rev-vdW-DF2 force constants of an adsorbate by finite differences in our DFT code, 4 runs (142 atoms): 557 to 1,418 s each on 16 vCPUs (AMD EPYC, Intel Xeon)."]}